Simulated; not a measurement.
{"formula": "Rb2NaAsCl6", "space_group": "I4/m", "property": "relaxed structure and formation energy", "method": {"name": "r²SCAN+rVV10", "program": "dft"}, "notes": ["A learned potential took the relaxation's first steps, and DFT finished it. No distortion of lower symmetry was looked for, except any that an order of spins or orbitals brings, so the crystal may be unstable against one.", "The hull is built from a list of measured and predicted phases of these elements, in the same method. Most of those were relaxed by a learned potential and then loosely by DFT, which in a few left the potential's cell as it was.", "A label such as Cl1 counts that element's sites, in the structure's order.", "The formation energy is relative to bcc Rb, bcc Na, grey As and Cl₂ molecules.", "The gap of a halide in r²SCAN+rVV10 is typically 25 to 35% too narrow, by our tests."], "structure": {"cell": {"a": 7.196, "c": 10.49}, "sites": [["Rb", "4d", 0, 0.5, 0.25], ["Na", "2a", 0, 0, 0], ["As", "2b", 0, 0, 0.5], ["Cl", "4e", 0, 0, 0.2616], ["Cl", "8h", 0.2142, 0.3059, 0]], "relaxed_in": "r²SCAN+rVV10", "before_relaxation": {"source": "a calculated one from the Open Quantum Materials Database", "space_group": "I4/m", "cell": {"a": 7.348, "c": 10.488}, "sites": [["Rb", "4d", 0, 0.5, 0.25], ["Na", "2a", 0, 0, 0], ["As", "2b", 0, 0, 0.5], ["Cl", "4e", 0, 0, 0.2613], ["Cl", "8h", 0.2324, 0.2896, 0]]}}, "values": {"formation_energy_eV_per_atom": -1.725, "energy_above_hull_meV_per_atom": 21, "cohesive_energy_eV_per_atom": 3.1, "band_gap_eV": 3.45, "gap_is_direct": false, "least_direct_gap_eV": 3.63, "density_g_per_cm3": 2.94, "volume_Å3_per_atom": 27.16, "magnetic_order": "none", "dimensions_of_bonding": 3, "is_polar": false, "nearest_neighbours_Å": {"As–Cl": 2.49, "Na–Cl": 2.69, "Rb–Cl": 3.35}, "neighbours": {"Rb": "12 Cl (4 at 3.35, 4 at 3.60 and 4 at 3.99 Å) [distorted RbCl₁₂ cuboctahedron]", "Na": "6 Cl (4 at 2.69 and 2 at 2.74 Å) [NaCl₆ octahedron]", "As": "6 Cl (4 at 2.49 and 2 at 2.50 Å) [AsCl₆ octahedron]", "Cl1": "1 As at 2.50 Å, 1 Na at 2.74 Å and 4 Rb at 3.60 Å", "Cl2": "1 As at 2.49 Å, 1 Na at 2.69 Å and 4 Rb (2 at 3.35 and 2 at 3.99 Å)"}, "shortest_distances_of_other_pairs_Å": {"Rb–As": 4.45}, "lowest_mixture_of_other_formulas": [{"formula": "Rb3As2Cl9", "space_group": "P-3m1", "share_of_atoms": 0.7, "formation_energy_eV_per_atom": -1.555, "structure_is_from": "OQMD"}, {"formula": "NaCl", "space_group": "Fm-3m", "share_of_atoms": 0.2, "formation_energy_eV_per_atom": -2.147, "structure_is_from": "the Materials Project"}, {"formula": "RbCl", "space_group": "Pm-3m", "share_of_atoms": 0.1, "formation_energy_eV_per_atom": -2.282, "structure_is_from": "the Materials Project"}], "energy_above_that_mixture_meV_per_atom": 21}, "notes_on_the_results": {"notes": ["Through its 6 Cl, Na shares corners with 6 As. Through its 6 Cl, As shares corners with 6 Na. That count leaves out Rb.", "The RbCl in the mixture lies 5 meV per atom below its usual form, which is in space group Fm-3m (COD 9009736).", "Another structure of this formula, one from the Materials Project in space group Fm-3m, lies 4 meV per atom above the crystal, which counts as a tie, and has nearly the same volume.", "No moments survive from a start with parallel spins.", "The band gap is indirect, from the zone-boundary point k = (0, 0, 1) to the zone-boundary point k = (0.5, 0, 0.5). The least direct gap lies at the zone-boundary point k = (0.5, 0, 0.5). Here k is in the reciprocal axes of the conventional cell."], "on_the_method": {"known_error": "On compounds with a large volume per atom in our tests, it missed measured formation enthalpies by 0.06 eV per atom and volumes by 1.7% on average. Its competing phases and elements may have used any of our builds. Put on one zero, their energies agreed within 0.13 meV per atom in nine of ten, but about one magnetic run in fifty ended in another state."}}, "run_times": {"relaxation_and_ground_state": ["The learned potential PET-MAD, first guess at the structure, which DFT may not use (10 atoms): 10 s on 4 vCPUs (AMD EPYC).", "r²SCAN+rVV10 single point, 2 runs (10 atoms): 14 s (4×4×4 k-mesh, spin-polarised) and 14 s (144 k-points) on 4 vCPUs (Intel Xeon).", "r²SCAN+rVV10 relaxation (10 atoms, 4×4×4 k-mesh, 5 steps): 7 s on 16 vCPUs (Intel Xeon).", "r²SCAN+rVV10 single point with band energies (10 atoms, 4×4×4 k-mesh, bands at 54 k-points): 11 s on 16 vCPUs (Intel Xeon).", "r²SCAN+rVV10 single point with band energies (10 atoms, 4×4×4 k-mesh, bands at 29 k-points): 11 s on 4 vCPUs (Intel Xeon).", "Together these used 8.1 vCPU-minutes."]}}